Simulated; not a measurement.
{"formula": "Sr3Sc4O9", "space_group": "R3", "property": "surface energy and band edges", "of": {"face": "(0 2 -2 7)", "terminations": ["O, with Sr2Sc3O5 at 0.34 Å beneath it as cut", "O, with SrScO2 at 0.32 Å beneath it as cut"]}, "method": {"name": "r²SCAN on a slab", "program": "dft"}, "notes": ["Those differ slightly, which adds to the error of any difference between the runs, and can by itself fail a check.", "The slab's two sides differ, so its energy and stress are their means, and any pair of numbers is in the order of the terminations.", "The slab is bare and stoichiometric. A learned potential (PET-OMat) chose its cut.", "The remaining notes are on the crystal's structure and ground state.", "The gap in r²SCAN is typically 20 to 30% too narrow, by our tests."], "caution": "Some of these results are doubtful; see the notes after them.", "values": {"mean_surface_energy_J_per_m2": null, "ionisation_energy_eV": null, "electron_affinity_eV": null}, "structure": {"cell": {"a": 5.671, "c": 23.6}, "sites": [["Sr", "3a", 0, 0, 0], ["Sr", "3a", 0, 0, 0.1686], ["Sr", "3a", 0, 0, 0.5774], ["Sc", "3a", 0, 0, 0.3029], ["Sc", "3a", 0, 0, 0.4276], ["Sc", "3a", 0, 0, 0.7415], ["Sc", "3a", 0, 0, 0.8669], ["O", "9b", 0.0127, 0.5733, 0.0294], ["O", "9b", 0.1068, 0.3347, 0.9182], ["O", "9b", 0.1151, 0.7735, 0.4763]], "relaxed_in": "r²SCAN", "starting_structure": "a calculated one from the Alexandria database", "slab": {"atoms": 144, "thickness_A": 17.9, "surface_cell": {"a": 5.67, "b": 19.67, "gamma": 81.7}}}, "ground_state": {"method": "r²SCAN", "program": "dft", "energy_above_hull_meV_per_atom": 39, "magnetic_order": "none"}, "notes_on_the_results": {"notes": ["As cut, the slab has an electric field inside, from a polar cut or from charge that passes between its sides, and it wasn't relaxed. Another termination of this face needn't have one. Such a field tilts a slab's levels, and makes its energy depend on its thickness. So its figures are unreliable, and none is given as a value.", "The cut breaks 10.9 Sr–O (2.50 to 2.93 Å) and 9.1 Sc–O (2.05 to 2.29 Å) bonds per nm², besides 7.2 Sr–O (3.18 to 3.30 Å) contacts, for the two new faces together."], "on_the_method": {"known_error": "None applies, since it gives no value."}}, "run_times": {"this_property": ["The learned potential PET-OMat, first guess at the structure, which DFT may not use (16 atoms): 7 s on 4 vCPUs (Intel Xeon).", "The learned potential PET-OMat, screening and relaxations of candidate slabs, 6 runs (at most 128 atoms): from 2.1 min (1 face) to 7.5 min (14 faces) on 16 vCPUs, summing to 22 min.", "r²SCAN single point, 22 runs: from 14 s (32 atoms, 32 k-points) to 12 min (144 atoms, 30 k-points, cell with vacuum) on 16 vCPUs (AMD EPYC), summing to 53 min.", "r²SCAN single point, 6 runs (16 atoms): from 12 s (4×4×4 k-mesh) to 25 s (64 k-points) on 4 vCPUs, summing to 2.1 min.", "r²SCAN single point (192 atoms, 25 k-points, cell with vacuum): 9.1 min on 32 vCPUs (AMD EPYC).", "r²SCAN single point, 2 runs (48 atoms, cell with vacuum): 28 s (16 k-points) and 97 s (100 k-points) on 16 vCPUs (AMD EPYC).", "r²SCAN relaxation in a fixed cell, 4 runs (6 k-points, cell with vacuum): from 49 s (48 atoms, 7 steps) to 78 s (80 atoms, 8 steps) on 16 vCPUs (AMD EPYC), summing to 4.2 min.", "r²SCAN single point with band energies, 2 runs (80 atoms, 8 k-points, bands at 22 k-points, cell with vacuum): 2.0 to 2.5 min each on 16 vCPUs (AMD EPYC).", "r²SCAN single point with band energies, 2 runs (16 atoms, bands at 1 k-point): 7 s (25 k-points) and 9 s (32 k-points) on 4 vCPUs (AMD EPYC).", "HSE06 single point with band energies (16 atoms, 25 k-points, bands at 4 k-points): 15 s on 16 vCPUs (AMD EPYC).", "HSE06 single point (48 atoms, 6 k-points, cell with vacuum): 13 min on 16 vCPUs (AMD EPYC).", "Together these used 31 vCPU-hours.", "These runs were for 10 cuts of its faces together."]}}